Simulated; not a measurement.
{"formula": "La2SnBi4", "space_group": "I4/mmm", "property": "orbital make-up of the electronic states", "method": {"name": "r²SCAN+rVV10, with Löwdin's projections of the states", "program": "our DFT code", "known_error": "In our tests on 61 crystals, our DFT code and VASP agreed within 0.05 eV on a centre and 1 point on a share nine times in ten, but another choice of orbitals often changes a share by 10 to 60% of itself, and typically moves a centre by 0.1 eV, or by 0.3 for an early metal's d and 0.7 for a metal's p."}, "notes": ["Our DFT code projects the states on free atoms' orbitals, made orthogonal by Löwdin's method, and our own script averages over energy, so counts and shares are approximate.", "A shell's centre is the mean energy of the middle 80% of its filled states, over all its element's atoms, and its marks are the means around their 10% and 90% points. Its count includes its share of the bonds, so a formally empty shell has one too.", "Energies are from the Fermi level, and states are counted down to −12 eV, or −17 for La 5d, Sn 5s, Sn 5p, Bi 6s and Bi 6p. A shell may have gaps between its marks, so its centre is a mean and needn't be a level. Weight in a distant band can pull a mark far out, and the centre too.", "Densities of states are of both spins, and are converged to about 5%, except beside narrow peaks and in dips. Those at the Fermi level are averaged over about 0.1 eV, so beside a steep edge they take in its tail.", "The rest of the states lies in shells that aren't named, such as most elements' outer s, or in no orbital, as between the atoms. Most metals' empty p shells aren't projected on, so their neighbours' counts and shares take in part of that weight.", "The d shell of La is wide enough to take in part of the neighbours' states, so its weight in the filled states and at the Fermi level can be too high.", "The f shell of La is empty in the free atom, so its count is mixed in from other states, and its weight in the filled states and at the Fermi level depends much on the projection.", "These states are calculated without spin–orbit coupling, which would split Bi 6p and Sn 5p."], "values": {"filled_shells": {"La 5d": {"electrons_per_atom": 2.1, "centre_eV": null, "lower_mark_eV": null, "upper_mark_eV": -0.5}, "La 4f": {"electrons_per_atom": 0.2, "centre_eV": -1.16, "lower_mark_eV": -4.1, "upper_mark_eV": -0.1}, "Sn 5s": {"electrons_per_atom": 1.6, "centre_eV": -6.94, "lower_mark_eV": -8.7, "upper_mark_eV": -2.1}, "Sn 5p": {"electrons_per_atom": 2.4, "centre_eV": -2.61, "lower_mark_eV": null, "upper_mark_eV": -0.4}, "Bi 6s": {"electrons_per_atom": 1.7, "centre_eV": -10.88, "lower_mark_eV": -11.9, "upper_mark_eV": -7.1}, "Bi 6p": {"electrons_per_atom": 3.2, "centre_eV": -2.49, "lower_mark_eV": -4.9, "upper_mark_eV": -0.7}}, "states_at_the_fermi_level_per_eV_per_atom": 0.59, "mean_states_per_eV_per_atom_in_ranges_from_the_fermi_level": {"−1.5 to 0 eV": 0.56, "−0.3 to 0 eV": 0.55, "0 to 0.3 eV": 0.54, "0 to 1.5 eV": 0.56}, "shares_at_the_fermi_level_percent": {"Bi 6p": 41, "La 5d": 22, "Sn 5p": 19, "La 4f": 9, "Bi 6s": 4, "Sn 5s": 2, "the rest": 3}, "states_at_the_fermi_level_per_eV_per_atom_of_its_element": {"La 5d": 0.46, "La 4f": 0.18, "Sn 5s": 0.09, "Sn 5p": 0.78, "Bi 6s": 0.038, "Bi 6p": 0.43}}, "structure": {"cell": {"a": 6.984, "c": 9.428}, "sites": [["La", "4c", 0, 0.5, 0], ["Sn", "2a", 0, 0, 0], ["Bi", "8f", 0.25, 0.25, 0.25]], "relaxed_in": "r²SCAN+rVV10", "starting_structure": "a calculated one from the Alexandria database"}, "ground_state": {"method": "r²SCAN+rVV10", "program": "our DFT code", "energy_above_hull_meV_per_atom": 108, "magnetic_order": "none"}, "notes_on_the_results": {"notes": ["Part of La 5d lies far down, among the s bands, which pull its lower mark down to −9.0 eV, and can pull its centre too, which comes out at −2.69 eV, so neither is given as a value.", "Part of Sn 5p lies far down, among the s bands, which pull its lower mark down to −7.4 eV, so that isn't given as a value.", "Within 1.5 eV of the Fermi level the density of states, per eV and atom and averaged over about 0.1 eV, is highest (0.73) at the upper end of that range. Within 1.5 eV of the Fermi level it is lowest (0.39) at +1.05 eV."]}, "run_times": {"this_property": ["Our DFT code, r²SCAN+rVV10 single point with density of states (7 atoms, 7×7×7 k-mesh, 13×13×13 k-mesh for the density of states): 21 s on 16 vCPUs (AMD EPYC)."]}}